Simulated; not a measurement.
{"title": "Selective deposition: H₂ [hydrogen] on what Ru(EtCp)(dmpd) [(2,4-dimethylpentadienyl)(ethylcyclopentadienyl)ruthenium] leaves on β-Si₃N₄(0001) with 6.0 OH and 6.0 NH per nm²", "notation": "A star marks what is bound to the surface. EtCp is ethylcyclopentadienyl and dmpd is 2,4-dimethylpentadienyl. Where an atom is called the face's, it may be the fragment's.", "series": [{"series": "Selective deposition: H₂ [hydrogen] on what Ru(EtCp)(dmpd) [(2,4-dimethylpentadienyl)(ethylcyclopentadienyl)ruthenium] leaves on each surface", "what_changes": "the surface"}, {"series": "Selective deposition: H₂ [hydrogen] on what each precursor leaves on β-Si₃N₄(0001) with 6.0 OH and 6.0 NH per nm²", "what_changes": "the precursor"}, {"series": "Selective deposition: each co-reactant on what Ru(EtCp)(dmpd) [(2,4-dimethylpentadienyl)(ethylcyclopentadienyl)ruthenium] leaves on β-Si₃N₄(0001) with 6.0 OH and 6.0 NH per nm²", "what_changes": "the co-reactant"}], "method": {"slab": "The slab was cut from the bulk crystal, with five atomic planes. Its lowest layers are held at the bulk's places, and their cut bonds are capped with H. Its top was annealed with the learned potential PET-MAD-S 1.6, and r²SCAN+rVV10 then chose among several forms. It carries the product of the fastest first reaction that was found, O–H* + Ru(EtCp)(dmpd) → O–Ru(EtCp)* + Hdmpd. For this record DFT relaxed all but the 60 held atoms of the slab's 166 (RuSi₄₅C₇H₄₄N₆₀O₉), in a periodic cell of 13.16 by 13.16 Å at 120° (1.50 nm²) that is 27.5 Å high.", "dft": "Plane-wave PAW DFT, with a cutoff of 540 eV (around which the plane waves fade out), the Γ point alone, Gaussian smearing of 0.01 eV and a dipole correction. Each gas is one molecule in a box, at the same cutoff. Structures were converged on r²SCAN+rVV10's own forces, to 0.03 eV/Å unless a doubt says otherwise, by our optimiser, in which a learned potential only chooses the next point. Each energy is then a single point with a search for lower electronic states, magnetic ones included. The values in HSE06-D3(BJ), optB88-vdW, rev-vdW-DF2 and ωB97M-V are such single points on r²SCAN+rVV10's structures, and not those methods' own minima or saddles.", "search_for_poses": "The bound state is the lowest unreacted one that the searches for reactions met, so only places near the reacting sites were tried.", "search_for_reactions": "The sorts of reaction were chosen by rule, from the molecule's groups and the face's sites. Each was searched with the potential PET-MAD (PET-MAD-S 1.6, learned from r²SCAN without spin), with D3(BJ) added, from many docked starts at a few sites of each kind, by climbing from half-made bonds and by driving them. A second search with a learned potential proposed further paths. DFT followed the likeliest paths of the likeliest sorts, going by their tops and by how firmly their products are held. A product is its own path's, and a lower one may lie at another site. A saddle has a negative curvature in DFT, and was followed down on both sides. No barrier was searched for between the gas, the bound state and a path's own start. A lower path, or another reaction altogether, may exist.", "warnings": "The optimiser's points go through the program's interface for dynamics, which can warn of a trajectory's energy whenever the search jumps to an unrelated structure. A real change of electronic state at a given structure shows against its single point, and is then listed as a doubt.", "states": "All of these are r²SCAN+rVV10's, unless a key names another method. An atom's number is its place in the cell, and a bonded neighbour is any atom within about 1.3 times the sum of the covalent radii, which at a saddle can be a mere contact. Energies count from the surface before the step, with any arriving gas far away. An imaginary wavenumber is from DFT's curvature along a direction that the optimiser's model gave, so its size is a lower limit. Atoms' moments are Hirshfeld's. A slab's gap and edges are those of the whole thin slab at its k-points, surface states and underside included, so they aren't the material's own. Where a molecule has no bound empty level, its LUMO is a state of its box. The dipole is the whole cell's, and is positive where its positive end is on top. Lists of vibrations hold the other atoms still, and so can give a smaller imaginary one. Positions are those of the molecule and the atoms that hold it, with the vacuum along +z."}, "known_errors": ["This method's transition states missed our check against measurements: r²SCAN+rVV10 put 18 of 19, mostly of small molecules on silicon and metals, lower against the gas than experiments do, and was off by 0.38 eV on average (76% of their mean size, or 3.7 decades in a rate at 250 °C), and rev-vdW-DF2 by 0.30 eV (59%). A second check judged r²SCAN+rVV10's mean errors by pass marks that we fixed beforehand. Its measurements are mostly of small molecules, and its desorptions mostly of weakly bound ones, near 200 K. The 55 free-energy barriers to desorption from metals were 22% off, mostly too high, which passes, but is no better than guessing one value for all (rev-vdW-DF2 was 30% off, mostly too low, and misses). Without Au and Ag r²SCAN+rVV10's error is 32%, which would miss. The 31 on bare oxides and graphite were 18% off, which passes (rev-vdW-DF2 was 29% off, and misses). The 20 prefactors of desorption were 1.5 decades off, mostly too high, which only just passes, but is no better than guessing one value for all. The 16 free-energy barriers to a first reaction on metals were 26% off, mostly too low, which misses (rev-vdW-DF2 was 26% off, mostly too low, and misses). The 14 free-energy barriers to a layer's decomposition on metals were 51% off, mostly too high, which misses, and is no better than guessing one value for all (rev-vdW-DF2 was 50% off, and misses). The worst was four times too high, in a perfect layer that left its fragments no free site, and 3 more layers gave no value. The 10 chances that a precursor reacts at a collision were 4.2 decades off, too high in 8, which misses, and is no better than guessing one value for all (rev-vdW-DF2 was 4.0 decades off, too high in 8, and misses). About half of those references are our estimates from the dose that saturates a face, whereas the calculation is for its best site. The 12 chances that H₂ or CH₄ reacts at a collision with a metal were 1.6 decades off, too high in 12, which passes (rev-vdW-DF2 was 1.0 decades off, too high in 10, and passes). The 43 full layers' densities were 27% off, which misses. On metals the outcome was right for 42 of 43 molecules that react on heating, and 18 of 27 that leave whole, which misses. Another 5 of its slowest cases hadn't ended. No rate was checked for a precursor of Mo, Ru or Hf, on a native oxide, or for any precursor on a layer.", "In r²SCAN+rVV10, 39 bound states moved by 0.02 eV on average (1% of the binding), and by 0.2 eV at most. The tops of 34 fastest reactions moved by 0.11 eV (11% of the barrier): four were lower by 0.1 to 0.5 eV, and three were higher, the worst by 0.8 and 1.2 eV. Once a slower reaction's top fell by 0.5 eV, which made it the fastest. Both searches share their potentials and their rules for sites, so they can miss the same path.", "Outside the rates, energies are electronic ones, extrapolated to no smearing, with no zero-point, thermal or entropy terms and no spin–orbit coupling. They hold for this slab and coverage, and the slab's size wasn't varied for this case.", "The face is one ideal slab, without steps, defects or impurities other than any that its description names, and it carries one such molecule in each cell.", "These are calculated steps on ideal slabs, and no forecast of whether or where a film grows, even where the methods agree. A rule that we built on such steps called 22 of 50 published cases of selective deposition rightly (44%), where always saying “no selectivity” gets 25.", "The hydroxylated Si₃N₄ slab isn't in its lowest form. The values here count from the slab as it was prepared, unless they say otherwise."], "doubts": ["The fragment is taken as given. By r²SCAN+rVV10 at 250 °C and 10 Pa it forms at 10^-6.3 s⁻¹ for each site. That first reaction has doubts of its own."], "binding": {"value": {"quantity": "adsorption energy, which is negative where it binds. With its sign turned it's the barrier to desorption, if none lies in the way of adsorption", "eV": {"r²SCAN+rVV10": -0.45, "HSE06-D3(BJ)": -0.42, "optB88-vdW": -0.34, "rev-vdW-DF2": -0.35, "ωB97M-V": -0.44}, "agreement": "The slab's 5 methods with dispersion agree on the sign, and span 0.11 eV, or 24% of r²SCAN+rVV10's value."}, "held_by": "2 bonds between its H and the face's Ru", "shortest_distances_Å": {"its H to the face's Ru": 1.71}, "its_most_stretched_bond": "H–H, by 19%", "states": {"the surface alone": {"bonded_neighbours_Å": {"Ru150": "O141 2.05, C155 2.10, C152 2.10, C156 2.10, C151 2.10, C157 2.15, N96 2.39"}, "bader_charges_e": {"Ru150": 0.75}, "gap_eV": {"r²SCAN+rVV10": 2.31, "HSE06-D3(BJ)": 3.64}, "band_edges_from_the_vacuum_eV": {"r²SCAN+rVV10": {"highest_filled": -4.93, "lowest_empty": -2.62}, "HSE06-D3(BJ)": {"highest_filled": -5.75, "lowest_empty": -2.11}}, "dipole_e_Å": -0.84}, "the free molecule": {"bonded_neighbours_Å": {"H167": "H168 0.74", "H168": "H167 0.74"}, "bader_charges_e": {"H167": 0.0, "H168": 0.0}, "homo_lumo_gap_eV": {"r²SCAN+rVV10": 10.91, "HSE06-D3(BJ)": 11.49}}, "the bound molecule": {"bonded_neighbours_Å": {"Ru150": "H167 1.71, H168 1.74, O141 2.11, C155 2.13, C157 2.15, C156 2.15, C151 2.16, C152 2.16", "H167": "H168 0.88, Ru150 1.71", "H168": "H167 0.88, Ru150 1.74"}, "bader_charges_e": {"Ru150": 0.78, "H167": 0.03, "H168": -0.08, "sum over the atoms from the gas": -0.04}, "gap_eV": {"r²SCAN+rVV10": 2.69, "HSE06-D3(BJ)": 3.96}, "dipole_e_Å": -0.61}}, "vibrations": {"method": "r²SCAN+rVV10, harmonic, with imaginary wavenumbers written as negative", "moving_atoms": "H2", "zero_point_energy_less_the_reactants_eV": 0.16, "wavenumbers_per_cm": [2655, 1769, 1015, 613, 527, 362]}, "positions_Å": "Ru150 -3.57 8.08 15.72; H167 -3.43 6.39 15.88; H168 -2.61 6.63 15.65"}, "reactions": [{"sort": "scission of its H–H bond across the fragment's bond to the face", "equation": "Ru(EtCp)* + H₂ → RuH(EtCp)* + H*, with that H on an atom that held the fragment", "reacting_bonds": {"where_the_path's_search_began": "with its hydrogen going to an O atom bonded to one Ru and one Si", "bonds_to_form": ["H168–O141", "Ru150–H167"], "bonds_to_break": ["H167–H168"], "bonds_free_to_break_or_stay": ["Ru150–O141"]}, "outcome": "One saddle was found on the path.", "values": [{"quantity": "barrier, from the bound molecule to the highest saddle", "eV": {"r²SCAN+rVV10": 1.03, "HSE06-D3(BJ)": 1.02, "optB88-vdW": 1.04, "rev-vdW-DF2": 1.01, "ωB97M-V": 1.09}, "agreement": "The slab's 5 methods with dispersion span 0.08 eV, or 8% of r²SCAN+rVV10's value."}, {"quantity": "energy of the highest saddle, from the reactants apart", "eV": {"r²SCAN+rVV10": 0.57, "HSE06-D3(BJ)": 0.6, "optB88-vdW": 0.7, "rev-vdW-DF2": 0.66, "ωB97M-V": 0.64}, "agreement": "The slab's 5 methods with dispersion agree on the sign, and span 0.13 eV, or 23% of r²SCAN+rVV10's value."}, {"quantity": "reaction energy with all the products on the surface, from the reactants apart", "eV": {"r²SCAN+rVV10": -0.1, "HSE06-D3(BJ)": -0.14, "optB88-vdW": 0.07, "rev-vdW-DF2": 0.04, "ωB97M-V": -0.19}, "agreement": "The slab's 5 methods with dispersion disagree on the sign, and span 0.26 eV, about a value near zero."}], "states": [{"state": "the path's start", "is": "a minimum", "energy_eV": -0.24, "lengths_Å": {"H168–O141": 2.49, "Ru150–H167": 1.75, "H167–H168": 0.88, "Ru150–O141": 2.1}, "other_bonds_since_the_reactants": "Ru150–H168 formed"}, {"state": "the saddle", "is": "a saddle", "energy_eV": 0.57, "lengths_Å": {"H168–O141": 1.28, "Ru150–H167": 1.71, "H167–H168": 1.1, "Ru150–O141": 2.26}, "angles_deg": {"H167–H168–O141": 152, "Ru150–O141–H168": 52, "H168–H167–Ru150": 76, "O141–Ru150–H167": 70}, "imaginary_wavenumber_per_cm": 1147, "bonded_neighbours_Å": {"O141": "Si90 1.64, Ru150 2.26", "Ru150": "H167 1.71, H168 1.80, C155 2.11, C152 2.13, C156 2.14, C157 2.18, C151 2.19, O141 2.26", "H167": "Ru150 1.71", "H168": "Ru150 1.80"}, "bader_charges_e": {"O141": -1.41, "Ru150": 0.64, "H167": -0.29, "H168": 0.35, "sum over the atoms from the gas": 0.07}, "gap_eV": {"r²SCAN+rVV10": 2.58, "HSE06-D3(BJ)": 3.77}, "dipole_e_Å": -0.59}, {"state": "the path's end", "is": "a minimum", "energy_eV": -0.1, "lengths_Å": {"H168–O141": 0.98, "Ru150–H167": 1.66, "H167–H168": 3.25, "Ru150–O141": 2.23}, "bonded_neighbours_Å": {"O141": "H168 0.98, Si90 1.65, Ru150 2.23", "Ru150": "H167 1.66, C155 2.10, C156 2.11, C157 2.13, C152 2.14, C151 2.21, O141 2.23", "H167": "Ru150 1.66", "H168": "O141 0.98"}, "bader_charges_e": {"O141": -1.47, "Ru150": 0.61, "H167": -0.37, "H168": 0.63, "sum over the atoms from the gas": 0.26}, "gap_eV": {"r²SCAN+rVV10": 2.64, "HSE06-D3(BJ)": 3.37}, "dipole_e_Å": -0.95}], "vibrations_at_its_top": {"method": "r²SCAN+rVV10, harmonic, with imaginary wavenumbers written as negative", "moving_atoms": "H2O", "zero_point_energy_less_the_reactants_eV": 0.1, "wavenumbers_per_cm": [1868, 1619, 1058, 952, 722, 645, 421, 244, -1122]}, "positions_Å": {"the saddle": "Si90 -2.66 7.85 13.00; O141 -2.16 8.67 14.32; Ru150 -3.76 7.91 15.73; H167 -2.51 6.75 15.56; H168 -2.09 7.66 15.11", "the path's end": "Si90 -2.68 7.81 12.98; O141 -2.21 8.75 14.26; Ru150 -3.62 7.84 15.73; C151 -4.70 9.43 16.84; C152 -3.38 9.24 17.34; C155 -3.24 7.88 17.80; C156 -4.49 7.21 17.55; C157 -5.36 8.15 16.92; H167 -2.79 6.42 15.49; H168 -1.27 9.01 14.25"}}, {"sort": "transfer of its hydrogen to the fragment's EtCp", "equation": "Ru(EtCp)* + H₂ → RuH* + EtCpH", "reacting_bonds": {"where_the_path's_search_began": "at the grafted Ru, with the molecule's hydrogen going straight to the EtCp", "bonds_to_form": ["H168–C151", "Ru150–H167"], "bonds_to_break": ["H167–H168"], "bonds_free_to_break_or_stay": ["Ru150–C151", "Ru150–C152", "Ru150–C155", "Ru150–C156", "Ru150–C157"]}, "outcome": "Two saddles were found on the path. The product has a lower form, which DFT relaxed from another start, and the way to it wasn't calculated.", "doubts": ["Some of these results are doubtful; see the notes after them."], "values": [{"quantity": "barrier, from the bound molecule to the highest saddle", "eV": {"r²SCAN+rVV10": 1.37, "HSE06-D3(BJ)": 1.42, "optB88-vdW": 1.26, "rev-vdW-DF2": 1.28, "ωB97M-V": 1.49}, "agreement": "The slab's 5 methods with dispersion span 0.23 eV, or 17% of r²SCAN+rVV10's value."}, {"quantity": "energy of the highest saddle, from the reactants apart", "eV": {"r²SCAN+rVV10": 0.92, "HSE06-D3(BJ)": 1.0, "optB88-vdW": 0.92, "rev-vdW-DF2": 0.93, "ωB97M-V": 1.04}, "agreement": "The slab's 5 methods with dispersion agree on the sign, and span 0.12 eV, or 13% of r²SCAN+rVV10's value."}, {"quantity": "reaction energy with all the products on the surface, from the reactants apart", "eV": {"HSE06-D3(BJ)": 0.15, "optB88-vdW": 0.15, "rev-vdW-DF2": 0.13, "ωB97M-V": 0.31}}, {"quantity": "reaction energy with the by-product in the gas, from the reactants apart", "eV": {"r²SCAN+rVV10": 3.69, "HSE06-D3(BJ)": 3.44, "optB88-vdW": 3.68, "rev-vdW-DF2": 3.7, "ωB97M-V": 3.4}, "agreement": "The slab's 5 methods with dispersion agree on the sign, and span 0.30 eV, or 8% of r²SCAN+rVV10's value."}, {"quantity": "the same, with the product in its settled form", "eV": {"r²SCAN+rVV10": 2.54, "HSE06-D3(BJ)": 2.35, "optB88-vdW": 2.83, "rev-vdW-DF2": 2.86, "ωB97M-V": 2.52}, "agreement": "The slab's 5 methods with dispersion agree on the sign, and span 0.51 eV, or 20% of r²SCAN+rVV10's value."}, {"quantity": "desorption energy of the by-product, which includes the surface's relaxation afterwards, with no barrier searched for", "eV": {"HSE06-D3(BJ)": 3.29, "optB88-vdW": 3.53, "rev-vdW-DF2": 3.58, "ωB97M-V": 3.09}}], "states": [{"state": "saddle 2", "is": "a saddle", "energy_eV": 0.92, "lengths_Å": {"H168–C151": 1.1, "Ru150–H167": 1.55, "H167–H168": 2.7, "Ru150–C151": 2.57, "Ru150–C152": 2.12, "Ru150–C155": 2.11, "Ru150–C156": 2.3, "Ru150–C157": 2.36}, "angles_deg": {"H167–H168–C151": 88, "Ru150–C151–H168": 88, "H168–H167–Ru150": 76, "C151–Ru150–H167": 85, "C152–Ru150–H167": 72, "C155–Ru150–H167": 104, "C156–Ru150–H167": 135, "C157–Ru150–H167": 120}, "imaginary_wavenumber_per_cm": 185, "bonded_neighbours_Å": {"Ru150": "H167 1.55, C155 2.11, C152 2.12, C156 2.30, C157 2.36, O141 2.13, N96 2.33", "C151": "H168 1.10, H158 1.11, C152 1.52, C157 1.52", "C152": "C155 1.43, C153 1.50, C151 1.52, Ru150 2.12", "C155": "H164 1.08, C152 1.43, C156 1.44, Ru150 2.11", "C156": "H165 1.08, C157 1.38, C155 1.44, Ru150 2.30", "C157": "H166 1.08, C156 1.38, C151 1.52, Ru150 2.36", "H167": "Ru150 1.55", "H168": "C151 1.10"}, "bader_charges_e": {"Ru150": 0.74, "C151": 0.03, "C152": -0.07, "C155": -0.1, "C156": -0.07, "C157": -0.13, "H168": 0.03}, "gap_eV": {"r²SCAN+rVV10": 1.28, "HSE06-D3(BJ)": 2.5}, "dipole_e_Å": -0.59}, {"state": "the path's end", "is": "a minimum", "lengths_Å": {"H168–C151": 1.09, "Ru150–H167": 1.53, "H167–H168": 2.08, "Ru150–C151": 2.72, "Ru150–C152": 2.18, "Ru150–C155": 2.09, "Ru150–C156": 2.1, "Ru150–C157": 2.19}, "bonded_neighbours_Å": {"Ru150": "H167 1.53, C155 2.09, C156 2.10, C152 2.18, C157 2.19, O141 2.09, N96 2.39", "C151": "H168 1.09, H158 1.10, C157 1.52, C152 1.52", "C152": "C155 1.42, C153 1.49, C151 1.52, Ru150 2.18", "C155": "H164 1.08, C152 1.42, C156 1.45, Ru150 2.09", "C156": "H165 1.08, C157 1.41, C155 1.45, Ru150 2.10", "C157": "H166 1.08, C156 1.41, C151 1.52, Ru150 2.19", "H167": "Ru150 1.53", "H168": "C151 1.09"}, "bader_charges_e": {"Ru150": 0.78, "C151": 0.07, "C152": -0.06, "C155": -0.14, "C156": -0.12, "C157": -0.08, "H167": -0.07, "H168": 0.0}, "gap_eV": {"r²SCAN+rVV10": 2.08, "HSE06-D3(BJ)": 3.36}, "dipole_e_Å": -0.74}, {"state": "the surface after the step", "is": "a minimum", "lengths_Å": {"Ru150–H167": 1.55}, "bonded_neighbours_Å": {"Ru150": "H167 1.55, O141 2.05, N96 2.13, Si90 2.59", "H167": "Ru150 1.55"}, "bader_charges_e": {"Ru150": 0.65, "H167": -0.15}, "gap_eV": {"r²SCAN+rVV10": 1.74, "HSE06-D3(BJ)": 3.1}, "band_edges_from_the_vacuum_eV": {"r²SCAN+rVV10": {"highest_filled": -4.76, "lowest_empty": -3.02}, "HSE06-D3(BJ)": {"highest_filled": -5.59, "lowest_empty": -2.49}}, "dipole_e_Å": -1.0}, {"state": "the settled product", "bonded_neighbours_Å": {"Ru150": "H167 1.62, O141 1.94, O134 2.19, N97 2.30", "H167": "Ru150 1.62"}, "bader_charges_e": {"Ru150": 0.8, "H167": -0.29}, "moments_muB": {"cell": 2.0, "Ru150": 1.75, "O141": 0.12}, "gap_eV": {"r²SCAN+rVV10": 1.32, "HSE06-D3(BJ)": 2.73}, "dipole_e_Å": -1.37}], "notes_on_the_results": {"doubts": ["Another proposed path, which might be lower, came to nothing in DFT. The path has a hump, at which no saddle was found.", "The single point of the surface after the step has a force of 0.47 eV/Å, where the run that made its structure had 0.02."]}}], "rates": {"about": "Rates are by transition-state theory, from each named method's energies on r²SCAN+rVV10's structures, with a value for each temperature. The spread is the range of the methods' logarithms. rev-vdW-DF2 and optB88-vdW are close kin, so their agreement shows little. Gases are ideal, with their translation, rigid rotation, symmetry number and spin. Calculated vibrations are r²SCAN+rVV10's harmonic ones, of the whole molecule and of the surface's light atoms that it engages. A small imaginary one counts as real, and any under 50 cm⁻¹ is raised to that. Estimated vibrations come from a rule of ours, which turns a gas's rigid motions into soft vibrations and is fitted to calculated ones, so their prefactors are only typical ones. On 919 calculated states, most of them outside that fit, it misses the free energy's thermal part by 12% on average (about 13-fold in a rate at 280 °C), and by far more with bulky ligands, so it's shifted to match a like calculated state where there is one. Where H₂ meets a precursor's fragment, the estimate for a top or an added product is instead the median of the like calculated ones, which misses those by 7% on average. Every site is taken to cover 0.2 nm², to match the calculated one, to ignore its neighbours and to trap each molecule that strikes it while it's empty. Desorption follows from that by detailed balance. “At once” marks a constant over kT/h, about 10¹³ s⁻¹, where this theory fails and no spread is given. A reaction's rate is how fast an unreacted site is converted for good, if that were its only reaction. A product can fall back until its by-product leaves, or until a further step uses it up, which is assumed to take a second. Only the time that a site spends unreacted is counted, so a rate can exceed that step's. The rate includes the wait for a molecule, so it can't exceed the collisions, and methods that all reach that limit may still differ on the barrier. Tunnelling, other conformers and a weakly bound molecule's free gliding are left out, so the spread isn't the whole error. These are single steps on an ideal face, and not rates of growth.", "celsius": [150, 250, 350, 450], "gas_pressure_Pa": 10, "log10_collisions_with_a_site_per_second": [5.3, 5.2, 5.2, 5.1], "the_whole_molecule": {"vibrations": "calculated", "entropy_of_adsorption_J_per_mol_K_at_250_C_and_1_bar": -125, "desorption": {"log10_prefactor_per_second_at_250_C": 15.5, "arrhenius_activation_energy_eV_at_250_C": {"r²SCAN+rVV10": 0.36, "rev-vdW-DF2": 0.26, "HSE06-D3(BJ)": 0.33, "ωB97M-V": 0.35}, "log10_rate_constant_per_second": {"r²SCAN+rVV10": [11.2, 12.0, 12.6, 13.0], "rev-vdW-DF2": [12.4, 13.0, "at once", "at once"], "optB88-vdW": [12.6, "at once", "at once", "at once"], "HSE06-D3(BJ)": [11.6, 12.4, 12.9, "at once"], "ωB97M-V": [11.3, 12.1, 12.7, 13.1], "spread": [1.4, null, null, null]}}, "log10_share_of_sites_taken_if_it_did_not_react": {"r²SCAN+rVV10": [-6.0, -6.8, -7.4, -7.9], "rev-vdW-DF2": [-7.2, -7.8, -8.3, -8.6], "optB88-vdW": [-7.4, -8.0, -8.4, -8.7], "HSE06-D3(BJ)": [-6.4, -7.2, -7.7, -8.1], "ωB97M-V": [-6.1, -6.9, -7.5, -7.9], "spread": [1.4, 1.2, 1.0, 0.8]}}, "reactions": [{"equation": "Ru(EtCp)* + H₂ → RuH(EtCp)* + H*, with that H on an atom that held the fragment", "note": "By r²SCAN+rVV10 at 150 °C its product mostly falls back, so its rate rests on the assumed further step, and would be higher if that is quicker.", "vibrations": "calculated", "over_its_transition_state_from_the_bound_molecule": {"arrhenius_activation_energy_eV_at_250_C": {"r²SCAN+rVV10": 0.98, "rev-vdW-DF2": 0.96, "optB88-vdW": 0.99, "HSE06-D3(BJ)": 0.97, "ωB97M-V": 1.04}, "log10_rate_constant_per_second": {"r²SCAN+rVV10": [1.2, 3.5, 5.0, 6.1], "rev-vdW-DF2": [1.5, 3.7, 5.2, 6.2], "optB88-vdW": [1.1, 3.4, 4.9, 6.0], "HSE06-D3(BJ)": [1.4, 3.6, 5.1, 6.2], "ωB97M-V": [0.5, 2.9, 4.5, 5.7], "spread": [1.0, 0.8, 0.7, 0.5]}}, "log10_reverse_rate_constant_per_second": {"r²SCAN+rVV10": [6.7, 8.0, 8.8, 9.5], "rev-vdW-DF2": [7.4, 8.5, 9.3, 9.9], "optB88-vdW": [7.1, 8.3, 9.1, 9.7], "HSE06-D3(BJ)": [6.0, 7.4, 8.3, 9.0], "ωB97M-V": [4.8, 6.4, 7.5, 8.4], "spread": [2.6, 2.1, 1.8, 1.5]}, "log10_rate_of_first_reaching_its_product_per_site_per_second": {"r²SCAN+rVV10": [-4.7, -3.4, -2.4, -1.8], "rev-vdW-DF2": [-5.7, -4.2, -3.1, -2.3], "optB88-vdW": [-6.3, -4.6, -3.5, -2.7], "HSE06-D3(BJ)": [-5.0, -3.6, -2.6, -1.9], "ωB97M-V": [-5.6, -4.0, -3.0, -2.2], "spread": [1.6, 1.2, 1.1, 0.9]}, "log10_rate_per_site_per_second_if_it_were_the_only_reaction": {"r²SCAN+rVV10": [-11.4, -11.3, -11.3, -11.2], "rev-vdW-DF2": [-13.1, -12.7, -12.4, -12.2], "optB88-vdW": [-13.4, -12.6, -12.4], "HSE06-D3(BJ)": [-11.0, -11.0, -11.0, -10.9], "ωB97M-V": [-10.4, -10.5, -10.5, -10.6]}}, {"equation": "Ru(EtCp)* + H₂ → RuH* + EtCpH", "note": "By r²SCAN+rVV10 at 150 °C its product mostly falls back, so its rate rests on the assumed further step, and would be higher if that is quicker.", "vibrations": "calculated and estimated", "over_its_transition_state_from_the_bound_molecule": {"log10_prefactor_per_second_at_250_C": 13.1, "log10_rate_constant_per_second": {"r²SCAN+rVV10": [-2.9, 0.1, 2.2, 3.7], "rev-vdW-DF2": [-1.9, 1.0, 2.9, 4.3], "optB88-vdW": [-1.6, 1.2, 3.1, 4.5], "HSE06-D3(BJ)": [-3.4, -0.3, 1.8, 3.4], "ωB97M-V": [-4.3, -1.0, 1.3, 2.9], "spread": [2.7, 2.2, 1.8, 1.6]}}, "log10_rate_per_site_per_second_if_it_were_the_only_reaction": {"rev-vdW-DF2": [-14.0, -13.6, -13.3, -13.1], "optB88-vdW": [-14.3, -13.8], "HSE06-D3(BJ)": [-14.3, -13.8], "ωB97M-V": [-16.2, -15.3, -14.8, -14.3]}}]}, "notes_on_the_results": {"doubts": ["The crystal's own narrow channels run straight through the slab, to its held back. Its lowest empty level lies at its back."]}, "run_times": ["r²SCAN+rVV10 relaxation, with the learned potential PET-MAD choosing the steps, 13 runs (151 to 168 atoms): 47 to 268 s each on 16 vCPUs (AMD EPYC, Intel Xeon).", "r²SCAN+rVV10 single point, with a search for lower electronic states, 24 runs (151 to 168 atoms): 84 to 775 s each on 16 vCPUs (AMD EPYC, Intel Xeon).", "r²SCAN+rVV10 relaxation of a molecule in the DFT code, with the learned potential PET-MAD choosing the steps, 2 runs (2 to 17 atoms): 13 to 60 s each on 8 vCPUs (AMD EPYC, Intel Xeon).", "r²SCAN+rVV10 single point of a molecule in the DFT code, with a search for lower electronic states, 2 runs (2 to 17 atoms): 18 to 129 s each on 8 vCPUs (AMD EPYC, Intel Xeon).", "search for the step's paths with the learned potential PET-MAD and D3(BJ), 2 runs (168 atoms): 5,573 to 6,478 s each on 16 vCPUs (AMD EPYC, Intel Xeon).", "first guesses at the step's saddles with the learned potential PET-MAD and D3(BJ), 2 runs (168 atoms): 468 to 511 s each on 16 vCPUs (Intel Xeon).", "searches for saddles and their ends with a learned potential, and not DFT, 5 runs (168 atoms): 8 to 179 s each on one shared H100.", "turning groups about their bonds, with no energies: 3 s on 4 vCPUs (Intel Xeon).", "checks of the proposed structures with the learned potential PET-MAD and D3(BJ) (168 atoms): 663 s on 8 vCPUs (AMD EPYC).", "r²SCAN+rVV10 search for saddles and their ends in the DFT code, with the learned potential PET-MAD choosing the steps, 3 runs (168 atoms): 608 to 3,688 s each on 32 vCPUs (AMD EPYC, Intel Xeon).", "anneals by molecular dynamics, and relaxations with a learned potential, and not DFT, 3 runs (151 to 168 atoms): 31 to 58 s each on one shared H100.", "rev-vdW-DF2 single point of a molecule in the DFT code, with a search for lower electronic states, 2 runs (2 to 17 atoms): 10 to 22 s each on 8 vCPUs (AMD EPYC).", "optB88-vdW single point of a molecule in the DFT code, with a search for lower electronic states, 2 runs (2 to 17 atoms): 10 to 49 s each on 8 vCPUs (AMD EPYC, Intel Xeon).", "HSE06-D3(BJ) single point of a molecule in the DFT code, with a search for lower electronic states, 2 runs (2 to 17 atoms): 9 to 32 s each on 8 vCPUs (AMD EPYC).", "ωB97M-V single point of a molecule in the DFT code, with a search for lower electronic states, 2 runs (2 to 17 atoms): 25 to 102 s each on 8 vCPUs (AMD EPYC).", "rev-vdW-DF2 single point, with a search for lower electronic states, 4 runs (151 to 168 atoms): 97 to 113 s each on 16 vCPUs (AMD EPYC, Intel Xeon).", "optB88-vdW single point, with a search for lower electronic states, 4 runs (151 to 168 atoms): 65 to 698 s each on 16 vCPUs (AMD EPYC, Intel Xeon).", "HSE06-D3(BJ) single point, with a search for lower electronic states, 4 runs (151 to 168 atoms): 320 to 916 s each on 16 vCPUs (AMD EPYC, Intel Xeon).", "a run of the DFT code that needed more memory, 4 runs (151 to 168 atoms): 1,185 to 2,201 s each on 16 vCPUs (AMD EPYC, Intel Xeon).", "ωB97M-V single point, with a search for lower electronic states, 3 runs (151 to 168 atoms): 1,022 to 1,278 s each on 32 vCPUs (AMD EPYC).", "rev-vdW-DF2 single points on 3 structures in the DFT code, with a search for lower electronic states, 2 runs (168 atoms): 167 to 210 s each on 16 vCPUs (AMD EPYC, Intel Xeon).", "optB88-vdW single points on 3 structures in the DFT code, with a search for lower electronic states, 2 runs (168 atoms): 212 to 235 s each on 16 vCPUs (AMD EPYC, Intel Xeon).", "HSE06-D3(BJ) single points on 3 structures in the DFT code, with a search for lower electronic states, 2 runs (168 atoms): 983 to 1,811 s each on 16 vCPUs (Intel Xeon).", "ωB97M-V single points on 3 structures in the DFT code, with a search for lower electronic states, 2 runs (168 atoms): 3,719 to 3,961 s each on 16 vCPUs (AMD EPYC).", "ωB97M-V single point, with a search for lower electronic states (151 atoms): 1,941 s on 16 vCPUs (AMD EPYC).", "rev-vdW-DF2 single points on 5 structures in the DFT code, with a search for lower electronic states (168 atoms): 1,290 s on 16 vCPUs (AMD EPYC).", "optB88-vdW single points on 5 structures in the DFT code, with a search for lower electronic states (168 atoms): 659 s on 16 vCPUs (AMD EPYC).", "HSE06-D3(BJ) single points on 5 structures in the DFT code, with a search for lower electronic states (168 atoms): 2,571 s on 16 vCPUs (AMD EPYC).", "ωB97M-V single points on 5 structures in the DFT code, with a search for lower electronic states (168 atoms): 7,778 s on 32 vCPUs (Intel Xeon).", "r²SCAN+rVV10 force constants by finite differences in the DFT code, 5 runs (166 to 168 atoms): 134 to 383 s each on 16 vCPUs (AMD EPYC, Intel Xeon).", "r²SCAN+rVV10 force constants by finite differences in the DFT code (2 atoms): 25 s on 8 vCPUs (AMD EPYC)."]}